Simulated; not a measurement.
{"formula": "Sr8P5I", "space_group": "I-4", "property": "relaxed structure and formation energy", "method": {"name": "r²SCAN+rVV10", "program": "dft"}, "notes": ["A learned potential took the relaxation's first steps, and DFT finished it. No distortion of lower symmetry was looked for, except any that an order of spins or orbitals brings, so the crystal may be unstable against one.", "The values with spin–orbit coupling rest on a further run, with no atom moved. All the others leave it out.", "The hull is built from a list of measured and predicted phases of these elements, in the same method. Most of those were relaxed by a learned potential and then loosely by DFT, which in a few left the potential's cell as it was.", "A label such as Sr1 counts that element's sites, in the structure's order.", "Our list of phases has no other structure of this formula, so none was compared.", "The gap in r²SCAN+rVV10 is typically 20 to 30% too narrow, by our tests."], "values": {"formation_energy_eV_per_atom": -1.399, "energy_above_hull_meV_per_atom": 0, "cohesive_energy_eV_per_atom": 3.88, "band_gap_eV": 1.99, "gap_is_direct": true, "least_direct_gap_eV": 1.99, "density_g_per_cm3": 3.99, "volume_Å3_per_atom": 29.19, "magnetic_order": "none", "formation_energy_with_spin_orbit_eV_per_atom": -1.397, "band_gap_with_spin_orbit_eV": 1.96, "least_direct_gap_with_spin_orbit_eV": 1.96, "dimensions_of_bonding": 3, "is_polar": false, "nearest_neighbours_Å": {"Sr–P": 2.99, "Sr–I": 3.3}, "neighbours": {"Sr1": "5 P at 2.99 to 3.58 Å, 1 Sr at 3.53 Å and 1 I at 3.53 Å", "Sr2": "5 P at 3.03 to 3.34 Å and 1 I at 3.30 Å [SrP₅I octahedron, uneven bonds, angles 81 to 111°]", "P1": "8 Sr (4 at 3.01 and 4 at 3.34 Å)", "P2": "8 Sr at 2.99 to 3.58 Å", "I": "8 Sr (4 at 3.30 and 4 at 3.53 Å)"}, "shortest_distances_of_other_pairs_Å": {"Sr–Sr": 3.38}, "lowest_mixture_of_other_formulas": [{"formula": "Sr3P2", "space_group": "I-42d", "share_of_atoms": 0.714, "formation_energy_eV_per_atom": -1.271, "structure_is_from": "the Materials Project"}, {"formula": "Sr2PI", "space_group": "R-3m", "share_of_atoms": 0.286, "formation_energy_eV_per_atom": -1.682, "structure_is_by_analogy": true}], "energy_above_that_mixture_meV_per_atom": -10}, "structure": {"cell": {"a": 9.389, "c": 9.272}, "sites": [["Sr", "8g", 0.0661, 0.3064, 0.9303], ["Sr", "8g", 0.0782, 0.1623, 0.3111], ["P", "2a", 0, 0, 0], ["P", "8g", 0.1349, 0.2462, 0.6213], ["I", "2c", 0, 0.5, 0.25]], "relaxed_in": "r²SCAN+rVV10", "before_relaxation": {"source": "a calculated one, made by putting other elements into a structure from the Materials Project or the Crystallography Open Database and relaxing it with the learned potential PET-OMat", "space_group": "I-4", "cell": {"a": 9.459, "c": 9.369}, "sites": [["Sr", "8g", 0.0624, 0.3039, 0.9288], ["Sr", "8g", 0.078, 0.1637, 0.3143], ["P", "2a", 0, 0, 0], ["P", "8g", 0.1362, 0.2442, 0.6227], ["I", "2c", 0, 0.5, 0.25]]}}, "notes_on_the_results": {"notes": ["Through its 5 P and 1 I, each Sr shares faces with 5 Sr, edges with 6 Sr, and corners with 15 Sr (Sr–P/I–Sr 125 to 165°).", "The formation energy is relative to fcc Sr (ferromagnetic in r²SCAN+rVV10, unlike the real metal; the moments lower that metal by about 8 meV per Sr atom), black P (measured enthalpies usually start from red P or else from white P, which lies higher) and solid I₂.", "The relaxed crystal is itself among the listed phases, one built by analogy with a form of Ba₈P₅Br.", "No moments survive from a start with parallel spins.", "The band gap is direct, at Γ."], "on_the_method": {"known_error": "On compounds with a large volume per atom in our tests, it missed measured formation enthalpies by 0.06 eV per atom and volumes by 1.7% on average. Its competing phases and elements may have used any of our builds. Put on one zero, their energies agreed within 0.13 meV per atom in nine of ten, but about one magnetic run in fifty ended in another state."}}, "run_times": {"relaxation_and_ground_state": ["The learned potential PET-MAD, first guess at the structure, which DFT may not use (14 atoms): 11 s on 4 vCPUs (Intel Xeon).", "r²SCAN+rVV10 single point, 3 runs (14 atoms): from 11 s (3×3×3 k-mesh) to 20 s (96 k-points) on 4 vCPUs (Intel Xeon), summing to 49 s.", "r²SCAN+rVV10 relaxation (14 atoms, 3×3×3 k-mesh, 4 steps): 5 s on 16 vCPUs (AMD EPYC).", "r²SCAN+rVV10 single point with band energies, 2 runs (14 atoms, 3×3×3 k-mesh): 5 s (bands at 28 k-points) and 7 s (bands at 46 k-points) on 16 vCPUs (AMD EPYC).", "r²SCAN+rVV10 single point with band energies (14 atoms, 3×3×3 k-mesh, bands at 17 k-points): 26 s on 4 vCPUs (Intel Xeon).", "r²SCAN+rVV10+SOC single point with band energies (14 atoms, 3×3×3 k-mesh, bands at 9 k-points): 20 s on 16 vCPUs (Intel Xeon).", "Together these used 16 vCPU-minutes."]}}